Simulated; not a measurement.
{"formula": "Lu2WO6", "space_group": "P2/c", "property": "pair of antisites", "of": {"defect": "Lu and W on each other's sites", "charge": 0}, "method": {"name": "r²SCAN supercell, relaxed in a fixed cell", "program": "dft", "known_error": "It wasn't checked against measurement; in our tests larger cells changed it by up to 0.52 eV, and may change it by more where the two atoms aren't neighbours or leave their sites."}, "notes": ["Two nearby atoms of unlike elements, from among Lu and W, were exchanged in a supercell of 72 atoms that repeats every 9.2 Å, and all atoms were relaxed in the fixed cell.", "Only the neutral defect was calculated, though in a crystal with a gap a charged one may cost less.", "An element's sites are numbered in the order in which the structure lists them.", "The values leave out spin–orbit coupling.", "The remaining notes are on the crystal's structure and ground state.", "In a wide-gap oxide of Ti, V, Nb, Ta, Mo or W, the gap in r²SCAN is typically 0 to 15% below the measured edge of absorption, by our tests.", "With spin–orbit coupling a gap in r²SCAN is usually too narrow, so it needn't be nearer the real one than the gap without."], "caution": "The crystal's structure or ground state is in some doubt; see the notes after the results.", "structure": {"cell": {"a": 7.536, "b": 5.258, "c": 11.195, "beta": 104.74}, "sites": [["Lu", "2e", 0, 0.1833, 0.25], ["Lu", "2f", 0.5, 0.2395, 0.25], ["Lu", "4g", 0.2963, 0.3167, 0.9213], ["W", "4g", 0.2213, 0.2438, 0.6132], ["O", "4g", 0.012, 0.142, 0.8863], ["O", "4g", 0.1326, 0.3466, 0.4499], ["O", "4g", 0.2105, 0.4827, 0.2291], ["O", "4g", 0.2894, 0.036, 0.7744], ["O", "4g", 0.3476, 0.0332, 0.0696], ["O", "4g", 0.4396, 0.4588, 0.604]], "relaxed_in": "r²SCAN", "starting_structure": "a measured one from the Crystallography Open Database"}, "values": {"energy_to_exchange_two_nearby_atoms_eV": 2.58}, "ground_state": {"method": "r²SCAN", "program": "dft", "energy_above_hull_meV_per_atom": 0, "magnetic_order": "none"}, "notes_on_the_results": {"notes": ["The cheapest pair is Lu3–W (3.30 Å), whose exchange takes 2.58 eV.", "The mean distance to the atoms that were nearest to each site goes from 2.26 to 2.07 Å with W on Lu3's site (7 O, which end at 1.82 to 2.76 Å) and from 1.93 to 2.21 Å with Lu on W's site (6 O, which end at 2.06 to 2.36 Å). Those atoms are each site's nearest before the swap, and needn't be so afterwards. The distances that shorten by 0.4 Å or more, to under 3.6 Å, are 1 O–W from 2.23 to 1.82 Å, 1 Lu–O from 3.23 to 2.59 Å, 1 O–O from 3.09 to 2.56 Å, 1 O–O from 3.22 to 2.76 Å, 1 O–O from 3.58 to 2.89 Å, 1 O–O from 3.58 to 3.17 Å and 2 more, which may include new bonds.", "The crystal's gap in r²SCAN is 3.54 eV, and the swap leaves 2.0 electrons in it, about 0.4 eV above the valence band. Its empty levels lie down to about 0.2 eV under the conduction band, and further filled levels lie up to about 0.3 eV above the valence band.", "One Lu lies 5.9 Å away, about as far as the supercell reaches, yet its bond to one O, which is 4.0 Å from the defect, goes from 2.34 to 2.50 Å. So the distortion may be that of the defect and its copies together, and a lone one's may differ. A learned potential (PET-OMat) gave DFT its first guesses, and found no other low minimum by pushing the atoms around this pair, leaving aside any in which it goes back. Also relaxed: Lu2–W (3.54 Å), 0.59 eV higher; Lu2–W (3.40 Å), 0.70 eV higher; Lu3–W (3.37 Å), 0.83 eV higher; Lu3–W (3.77 Å), 0.84 eV higher; Lu1–W (3.39 Å), 1.02 eV higher.", "The remaining notes are on the crystal's structure and ground state.", "Learned potentials relaxed some other structures of this formula and put them higher, and DFT didn't calculate them, so one may still be lower.", "The ground state's band edges weren't searched for again with spin–orbit coupling, so its gap with that may be too wide."]}, "run_times": {"this_property": ["The learned potential PET-OMat, relaxations of a supercell with an antisite pair (72 atoms, 6 defect positions): 95 s on 16 vCPUs (AMD EPYC).", "r²SCAN relaxation in a fixed cell, 7 runs (72 atoms, 9 k-points): from 40 s (6 steps) to 77 s (9 steps) on 16 vCPUs (AMD EPYC), summing to 6.5 min.", "r²SCAN single point, 14 runs: from 14 s (36 atoms, 36 k-points) to 75 s (72 atoms, 9 k-points, spin-polarised) on 16 vCPUs (AMD EPYC), summing to 13 min.", "r²SCAN single point (36 atoms, 18 k-points): 23 s on 4 vCPUs (AMD EPYC).", "Together these used 5.7 vCPU-hours.", "Its runs, timed or not, include those on the perfect crystal."]}}